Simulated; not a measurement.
{"formula": "CePa8", "space_group": "I4/mmm", "property": "optical response and colour of a metal", "method": {"name": "r²SCAN", "program": "dft", "known_error": "In our tests on 21 metals, its reflectance near 633 nm missed the measured one by 4 percentage points in the median, but by 19 to 28 in copper, TiN and AuAl₂, and in an earlier test by 38 in VN."}, "notes": ["The spectrum is that of independent particles, without local fields or spin–orbit coupling. The free electrons' damping isn't calculated, but taken as 0.1 eV. The transitions between bands are smeared by 0.1 eV, and their lifetimes, which would smooth peaks and dips, are left out.", "A reflectance is a flat surface's at normal incidence, and the colour is that of its mirror reflection in daylight. They and ε are means over polarisations. The film is free-standing and has that mean ε, and the sunlight is AM1.5G. The sphere is far smaller than the wavelength, and a value for a range is a mean over photon energy. The dip is the lowest clear local minimum from 390 to 750 nm, and its place is only rough.", "The lowest plasmon is taken as the first energy at which ε₁ rises through zero with an ε₂ under 2, or under 5 if that zero is sharp. The strongest peak of energy loss can lie far higher. Over 8 eV ε₁ often grazes zero, so the plasmon can be many eV wide, and another zero could have counted. Its energy hasn't been tested against measurement.", "The remaining notes are on the crystal's structure and ground state.", "Few compounds of Pa have been made, so a missing competing phase is likelier than usual.", "r²SCAN leaves the 4f electron of trivalent Ce at the Fermi level, which can make an insulator a metal. A partly filled 4f shell has several states in r²SCAN, and a calculation can end in one that is up to 0.1 eV per atom above the lowest.", "DFT can miss strong correlation in the 5f bands of protactinium, so the real states at the Fermi level may be quite different."], "structure": {"cell": {"a": 9.892, "c": 4.644}, "sites": [["Ce", "2a", 0, 0, 0], ["Pa", "8h", 0.3325, 0.3325, 0], ["Pa", "8i", 0.3338, 0, 0]], "relaxed_in": "r²SCAN", "starting_structure": "a calculated one from the Alexandria database"}, "values": {"unscreened_plasma_energy_of_free_electrons_eV": 7.12, "polarisation_of_plasmon_and_onset": "none, as they are those of the mean ε", "lowest_plasmon_eV": 13.31, "interband_onset_eV": null, "reflectance_percent": {"450 nm": 69, "550 nm": 71, "633 nm": 72, "650 nm": 72}, "permittivity_at_633_nm": {"ε1": -16, "ε2": 40}, "dip_in_reflectance": {"wavelength_nm": 400, "reflectance_percent": 63}, "interband_ε2": {"0.5 eV": 84, "0.75 eV": 61, "1 eV": 55, "1.25 eV": 56, "1.5 eV": 50, "2 eV": 39, "3 eV": 22, "5 eV": 9.6}, "plasmonic_quality_−ε1/ε2_at_633_nm": 0.41, "colour_CIELAB": {"L*": 88, "a*": -1, "b*": 2, "C*": 2}, "sunlight_absorbed_by_an_opaque_piece_percent": 25, "daylight_through_a_10_nm_film_percent": 9, "width_of_hyperbolic_range_eV": 0.0, "absorption_of_a_small_sphere_in_water_um2_per_um3": {"400 to 700 nm": 8.1, "700 to 1350 nm": 2.4}, "mean_interband_ε2_from_800_to_2500_nm": 59}, "ground_state": {"method": "r²SCAN", "program": "dft", "energy_above_hull_meV_per_atom": 43, "magnetic_order": "none"}, "notes_on_the_results": {"notes": ["With the transitions between bands, the lowest plasmon lies at 13.31 eV, where the mean ε₁ rises through zero and ε₂, with the free electrons' part, is 0.69.", "The mean ε₂ of the transitions between bands is already over 1 at 0.3 eV, the lowest energy that is looked at, so no onset is given. A clear window, in which it stays under 1 just above the plasmon, is looked for only where the plasmon lies under 5 eV.", "The absorption of a small sphere of it in water has no strong, clear peak between 0.5 and 5 eV, but rises to 40 μm² per μm³ by 5 eV. The sphere's plasmon needs ε₁ near −3.5 and a small ε₂.", "Correlation, which makes the electrons of a narrow f band heavier, is left out, so the real plasma energies are probably lower. r²SCAN misplaces the f levels of Ce and Pa, so the transitions from or to them are unreliable."]}, "run_times": {"this_property": ["r²SCAN single point with independent-particle optics (9 atoms, 320 k-points, 80-point k-mesh for the optics, 233 bands, k·p interpolation between the k-points): 1.9 min on 4 vCPUs (AMD EPYC)."]}}